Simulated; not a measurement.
{"formula": "Ba2F5", "space_group": "Ibam", "property": "lattice thermal conductivity", "of": {"temperature_K": 300}, "method": {"name": "harmonic phonons by finite displacements in r²SCAN", "program": "Our DFT code for the forces and phonopy 4.13 for the interpolation, with our own scripts for the force constants and sums", "known_error": "In our tests of r²SCAN, 11 of 136 crystals with a measured structure had an imaginary mode, and in 7 crystals whose lowest mode was at 20i to 73i cm⁻¹, VASP's lay within 9 cm⁻¹ of it."}, "notes": ["The electrons are smeared by 0.15 eV, which weakens any anomaly that comes from the Fermi surface.", "The k-points can move a metal's low modes far: in our tests a denser mesh raised one by half in one metal, and made a large imaginary one real in another.", "The spectrum is that of this magnetic state, and weak moments that the real metal lacks could hide an instability.", "Wavevectors q are in the reciprocal axes of the conventional cell.", "The remaining notes are on the crystal's structure and ground state.", "r²SCAN can give a metal moments that are too large, or that the real one lacks, and can choose the wrong order."], "caution": "Some of these results are doubtful; see the notes after them.", "values": {"conductivity_W_per_m_K": null}, "structure": {"cell": {"a": 6.994, "b": 13.759, "c": 4.93}, "sites": [["Ba", "8j", 0.231, 0.3824, 0], ["F", "4a", 0, 0, 0.25], ["F", "8g", 0, 0.2369, 0.25], ["F", "8j", 0.1428, 0.5748, 0]], "relaxed_in": "r²SCAN", "starting_structure": "a calculated one from the Alexandria database"}, "ground_state": {"method": "r²SCAN", "program": "our DFT code", "energy_above_hull_meV_per_atom": 19, "magnetic_order": "ferromagnetic", "kind_of_order_is_decided_in_this_method": false}, "notes_on_the_results": {"notes": ["No conductivity was calculated, since the Boltzmann equation needs every phonon to be real.", "The imaginary modes weren't calculated again with more k-points, although too few can make one where the bands are steep.", "There are imaginary modes at 2 of the 5 wavevectors that were calculated. The lowest calculated mode is 82i cm⁻¹ at q = (1/2, 0, 1/2). It has 63% of its kinetic energy on F and 37% on Ba. F moves furthest. So in r²SCAN the crystal would distort at 0 K, but that functional can invent such a mode in a magnetic metal. In our test it gave a stable ferromagnet (hcp Co) a mode of about 250i cm⁻¹ in two codes, where PBEsol has a real one at 266 cm⁻¹.", "The remaining notes are on the crystal's structure and ground state.", "The magnetic order is undecided, since the lowest states are too close to rank with confidence.", "The crystal's carriers and moments are those of holes in its anions' p bands. A functional without exact exchange spreads such holes too far, and so can a hybrid on the same symmetric structure. A real crystal would probably trap them, on single anions or in bonds between two, and not be a magnetic metal."]}, "run_times": {"this_property": ["Our DFT code, r²SCAN single point, 58 runs (spin-polarised): from 14 s (14 atoms, 192 k-points) to 76 s (28 atoms, 96 k-points) on 16 vCPUs (AMD EPYC), summing to 46 min.", "phonopy, phonon spectrum and thermal properties from given force constants (14 atoms): 3 s on 4 vCPUs (Intel Xeon).", "phonopy, phonon density of states from given force constants (14 atoms): 2 s on 4 vCPUs (Intel Xeon).", "Together these used 12 vCPU-hours."]}}